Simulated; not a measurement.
{"material": "amorphous P₀.₈Ti₀.₂O₂.₄ on 4H-SiC", "family": "amorphous insulators on GaN and silicon carbide", "design": {"channel": "4H-SiC", "host": "P", "guest": "Ti", "share": 0.2, "nitrogen": 0}, "what": "one cell of amorphous P₀.₈Ti₀.₂O₂.₄", "formula": "Ti6O72P24", "method": "Quenched from the melt with the learned potential PET-MAD, which also gave the vibrations, and relaxed with its cell in r²SCAN (our DFT code). The gap with vibrations is from one snapshot, so its difference from the gap at rest is noisy. A gap is at Γ. It passes over one filled level for every 20 anions, and up to as many empty ones that are spread over fewer than ten atoms. The optical permittivity is from r²SCAN in VASP.", "check_against_measurements": {"summary": "Barriers for holes were compared with 18 photoemission values from three groups, mostly of simple oxides on GaN. A change of insulator within one group's values was 0.63 eV off, against 1.03 eV for predicting no change, but among the metal oxides alone it was hardly better than predicting no change. Barriers for electrons failed the same check (1.6 eV off, no better than no change), and oxynitrides, the interface's own dipole and the other properties are unchecked.", "properties": {"barrier for holes": {"bar": "missed, with an error in a change of 0.63 eV, where 0.5 was allowed and predicting no change gives 1.03", "least_change_taken_as_resolved": "0.65 eV"}}, "failed": {"barrier for electrons": "an error in a change of 1.63 eV, against a bar of 0.50 and 1.60 for predicting no change"}}, "known_limit": "Against 12 measured cases on GaN and SiC, ten of this method's conduction edges were within about 0.8 eV, as often high as low. MgO's was about 3 eV too low, and that of an oxide of Al and Ti 1.5 eV too high. So a change in the barrier for electrons between insulators was no better than predicting none.", "caveats": ["By our own rule, a cell is partly crystallised if its cations' strongest Bragg peak is over half a perfect crystal's. Glassy ones have 0.15 to 0.4 of it, and some lie between.", "The hybrid's gaps of these glasses can miss those of real films by about 2 eV either way. Silica's is 9.9 eV against a measured 8.9 (Afanas'ev and Stesmans, 2000), and MgO's barriers on GaN are 2.3 eV for holes and 0.1 for electrons, against a measured 1.2 and 2.8 (Supardan and colleagues, 2019)."], "quench_ps": 14.4, "partly_crystallised": false, "density_g_cm3": 2.176, "optical_permittivity_zz": 2.475, "gap_ev": {"r2scan": 3.194, "hse06": 4.475, "dielectric_dependent_pbe0": 6.836, "dielectric_dependent_pbe0_with_vibrations": 6.573}, "cations": {"P": {"anions_around": 4.0, "median_bond_angstrom": 1.556}, "Ti": {"anions_around": 5.667, "median_bond_angstrom": 1.922}}, "largest_force_left_ev_angstrom": 0.047, "structure_from_learned_potential": {"lattice_angstrom": [[12.011, 0.0, 0.0], [0.0, 12.011, 0.0], [0.0, 0.0, 12.011]], "sites_fractional": [["O", 0.8323, 0.2263, 0.8297], ["O", 0.2002, 0.2161, 0.9005], ["O", 0.2266, 0.6956, 0.1631], ["O", 0.7735, 0.9775, 0.1319], ["Ti", 0.371, 0.8499, 0.6665], ["O", 0.9269, 0.2414, 0.6376], ["O", 0.7072, 0.7899, 0.0115], ["O", 0.3124, 0.7655, 0.9758], ["O", 0.8346, 0.9037, 0.3393], ["Ti", 0.7813, 0.8281, 0.1427], ["P", 0.92, 0.755, 0.5585], ["P", 0.9095, 0.1776, 0.7456], ["O", 0.93, 0.4569, 0.6912], ["O", 0.4378, 0.5737, 0.5142], ["P", 0.4189, 0.0589, 0.5144], ["O", 0.8286, 0.5889, 0.174], ["O", 0.6979, 0.1565, 0.6124], ["P", 0.0238, 0.9079, 0.0839], ["O", 0.1369, 0.8519, 0.0464], ["O", 0.8018, 0.1695, 0.0643], ["O", 0.659, 0.6967, 0.8232], ["O", 0.0635, 0.3536, 0.8102], ["O", 0.2425, 0.5114, 0.8634], ["O", 0.9703, 0.4761, 0.2816], ["P", 0.6175, 0.4317, 0.9342], ["O", 0.5, 0.1597, 0.5592], ["P", 0.7926, 0.1008, 0.173], ["P", 0.4681, 0.6021, 0.6341], ["O", 0.936, 0.8905, 0.5309], ["O", 0.6786, 0.8904, 0.8272], ["O", 0.6616, 0.7839, 0.2296], ["O", 0.0249, 0.4775, 0.4856], ["O", 0.1585, 0.3965, 0.3337], ["O", 0.3603, 0.88, 0.8177], ["Ti", 0.5769, 0.6136, 0.4426], ["P", 0.6405, 0.7954, 0.9029], ["O", 0.5931, 0.6319, 0.6243], ["P", 0.9722, 0.4477, 0.8093], ["P", 0.5359, 0.7512, 0.2292], ["Ti", 0.9287, 0.375, 0.5489], ["O", 0.3421, 0.0999, 0.432], ["O", 0.595, 0.7791, 0.4644], ["P", 0.7222, 0.4627, 0.4107], ["O", 0.5973, 0.447, 0.4217], ["O", 0.8862, 0.4301, 0.8978], ["Ti", 0.6655, 0.7933, 0.6901], ["P", 0.1584, 0.5977, 0.8615], ["P", 0.0338, 0.0663, 0.2636], ["P", 0.0842, 0.2399, 0.884], ["O", 0.8602, 0.0607, 0.7024], ["O", 0.0327, 0.5588, 0.8384], ["O", 0.0605, 0.8658, 0.7983], ["O", 0.5852, 0.5283, 0.9979], ["O", 0.8695, 0.3843, 0.1234], ["O", 0.9914, 0.9999, 0.0122], ["O", 0.0006, 0.2531, 0.9795], ["O", 0.5287, 0.8381, 0.6741], ["O", 0.518, 0.9783, 0.4644], ["O", 0.9255, 0.6918, 0.4558], ["O", 0.9354, 0.8158, 0.1078], ["O", 0.3903, 0.8181, 0.4992], ["O", 0.7139, 0.1396, 0.2565], ["P", 0.4939, 0.8517, 0.4375], ["P", 0.7715, 0.0472, 0.6073], ["O", 0.5084, 0.3637, 0.8716], ["Ti", 0.8499, 0.2975, 0.9944], ["O", 0.6935, 0.3422, 0.975], ["O", 0.4637, 0.482, 0.7012], ["O", 0.3802, 0.0023, 0.6214], ["O", 0.4778, 0.8458, 0.3083], ["O", 0.9177, 0.1071, 0.2196], ["O", 0.769, 0.4222, 0.2963], ["O", 0.0029, 0.0254, 0.3902], ["O", 0.1214, 0.1475, 0.2623], ["O", 0.0549, 0.9484, 0.2088], ["O", 0.5748, 0.3107, 0.669], ["O", 0.4791, 0.7428, 0.1238], ["O", 0.7336, 0.5895, 0.4239], ["O", 0.5524, 0.122, 0.7686], ["O", 0.4008, 0.9588, 0.0141], ["P", 0.2091, 0.7413, 0.0535], ["P", 0.8604, 0.4775, 0.2112], ["O", 0.0251, 0.1505, 0.7975], ["O", 0.9727, 0.3072, 0.4128], ["O", 0.529, 0.6445, 0.3039], ["O", 0.709, 0.9434, 0.6175], ["P", 0.5473, 0.4029, 0.7548], ["O", 0.3906, 0.6776, 0.6938], ["P", 0.8978, 0.9587, 0.4275], ["P", 0.3972, 0.8639, 0.9403], ["O", 0.6551, 0.4595, 0.7994], ["P", 0.1141, 0.7953, 0.7158], ["O", 0.1363, 0.6628, 0.9731], ["O", 0.0276, 0.7361, 0.6329], ["O", 0.8167, 0.7515, 0.6329], ["O", 0.8292, 0.0587, 0.4915], ["P", 0.5747, 0.175, 0.6632], ["O", 0.1732, 0.6855, 0.7671], ["O", 0.5125, 0.7971, 0.9256], ["O", 0.784, 0.3999, 0.5037], ["P", 0.0456, 0.41, 0.3725], ["O", 0.211, 0.8382, 0.6452]]}, "structure_after_r2scan": {"lattice_angstrom": [[11.317, 0.513, 0.484], [0.513, 12.45, -0.499], [0.484, -0.499, 11.885]], "sites_fractional": [["O", 0.8195, 0.2047, 0.8374], ["O", 0.2168, 0.1505, 0.8641], ["O", 0.2129, 0.7142, 0.1444], ["O", 0.7421, 0.0044, 0.1493], ["Ti", 0.3461, 0.8715, 0.7005], ["O", 0.9034, 0.2502, 0.6437], ["O", 0.7148, 0.8215, 0.0122], ["O", 0.3424, 0.7699, 0.9694], ["O", 0.8389, 0.8995, 0.3137], ["Ti", 0.7727, 0.8613, 0.1523], ["P", 0.9293, 0.7578, 0.5288], ["P", 0.9003, 0.1717, 0.7331], ["O", 0.9866, 0.4445, 0.6971], ["O", 0.4397, 0.6065, 0.5282], ["P", 0.3728, 0.0674, 0.5476], ["O", 0.9056, 0.5498, 0.204], ["O", 0.6727, 0.1595, 0.6105], ["P", 0.02, 0.9031, 0.0497], ["O", 0.1291, 0.8263, 0.9902], ["O", 0.7848, 0.1731, 0.0697], ["O", 0.6351, 0.7335, 0.8316], ["O", 0.1005, 0.3188, 0.8087], ["O", 0.274, 0.4885, 0.7841], ["O", 0.0245, 0.379, 0.2621], ["P", 0.6345, 0.4496, 0.9288], ["O", 0.4577, 0.1609, 0.588], ["P", 0.7763, 0.1217, 0.1831], ["P", 0.4745, 0.6295, 0.6486], ["O", 0.9384, 0.8884, 0.502], ["O", 0.6928, 0.9084, 0.8254], ["O", 0.6564, 0.7967, 0.2339], ["O", 0.0196, 0.4658, 0.4644], ["O", 0.2156, 0.3675, 0.3596], ["O", 0.3435, 0.9188, 0.8514], ["Ti", 0.5851, 0.6286, 0.4422], ["P", 0.6429, 0.8348, 0.9115], ["O", 0.6035, 0.6587, 0.6286], ["P", 0.0054, 0.4196, 0.8177], ["P", 0.5316, 0.753, 0.2337], ["Ti", 0.9453, 0.3745, 0.5577], ["O", 0.2844, 0.1115, 0.4793], ["O", 0.5793, 0.7902, 0.4679], ["P", 0.7399, 0.4661, 0.425], ["O", 0.6063, 0.4638, 0.4287], ["O", 0.8976, 0.4018, 0.8915], ["Ti", 0.6611, 0.8124, 0.693], ["P", 0.1809, 0.5707, 0.8301], ["P", 0.0393, 0.0593, 0.2397], ["P", 0.0983, 0.2002, 0.859], ["O", 0.8567, 0.0632, 0.6755], ["O", 0.062, 0.5188, 0.874], ["O", 0.9768, 0.8022, 0.8066], ["O", 0.6352, 0.5581, 0.9806], ["O", 0.8813, 0.3591, 0.1198], ["O", 0.9784, 0.9876, 0.9817], ["O", 0.0066, 0.2202, 0.961], ["O", 0.5127, 0.8619, 0.686], ["O", 0.4774, 0.9828, 0.477], ["O", 0.9456, 0.6933, 0.4216], ["O", 0.93, 0.8263, 0.0955], ["O", 0.3587, 0.8305, 0.5263], ["O", 0.704, 0.1786, 0.2794], ["P", 0.4638, 0.8579, 0.4526], ["P", 0.755, 0.0504, 0.5951], ["O", 0.4996, 0.4201, 0.8844], ["Ti", 0.8454, 0.2805, 0.9908], ["O", 0.6853, 0.351, 0.9779], ["O", 0.4889, 0.5105, 0.6962], ["O", 0.3361, 0.0148, 0.6547], ["O", 0.4472, 0.8404, 0.3228], ["O", 0.9132, 0.1041, 0.2111], ["O", 0.8076, 0.4062, 0.3164], ["O", 0.0094, 0.0111, 0.3625], ["O", 0.1271, 0.1356, 0.2446], ["O", 0.0714, 0.9495, 0.1644], ["O", 0.5337, 0.3171, 0.6806], ["O", 0.4823, 0.7401, 0.126], ["O", 0.7515, 0.5887, 0.4302], ["O", 0.5321, 0.1453, 0.7899], ["O", 0.3215, 0.9631, 0.0674], ["P", 0.2233, 0.7362, 0.0274], ["P", 0.9079, 0.4359, 0.2201], ["O", 0.0296, 0.1361, 0.7607], ["O", 0.0275, 0.2799, 0.4428], ["O", 0.542, 0.6499, 0.3009], ["O", 0.6944, 0.9533, 0.6111], ["P", 0.5453, 0.4208, 0.7577], ["O", 0.3869, 0.7024, 0.7248], ["P", 0.9001, 0.9531, 0.4039], ["P", 0.3756, 0.8942, 0.9703], ["O", 0.6756, 0.4361, 0.7845], ["P", 0.0778, 0.7686, 0.7246], ["O", 0.2028, 0.6351, 0.9427], ["O", 0.0422, 0.7434, 0.5986], ["O", 0.8178, 0.7623, 0.6101], ["O", 0.8142, 0.0521, 0.4715], ["P", 0.5425, 0.186, 0.6801], ["O", 0.1394, 0.6493, 0.7429], ["O", 0.5167, 0.8851, 0.9632], ["O", 0.7896, 0.4125, 0.5257], ["P", 0.0879, 0.3717, 0.3778], ["O", 0.1826, 0.8367, 0.7112]]}, "run_times": ["r²SCAN and HSE06 on the channel's crystal in our DFT code (8 atoms): 8 s on 16 vCPUs (Intel Xeon).", "melt, quench and vibrations of the glass with PET-MAD, 6 runs (102 atoms): 965 to 1,821 s each on 4 vCPUs (AMD EPYC, Intel Xeon).", "r²SCAN relaxation of the glass in our DFT code, 6 runs (102 atoms): 288 to 1,166 s each on 16 vCPUs (AMD EPYC, Intel Xeon).", "levels of the glass in our DFT code, once with HSE06 and twice with dielectric-dependent PBE0, 6 runs (102 atoms): 188 to 646 s each on 16 vCPUs (AMD EPYC, Intel Xeon).", "melt and quench of the insulator on the channel with PET-MAD, 10 runs (282 atoms): 1,175 to 1,915 s each on 16 vCPUs (AMD EPYC).", "r²SCAN relaxation of the stack in our DFT code, 10 runs (378 atoms): 286 to 850 s each on 16 vCPUs (AMD EPYC, Intel Xeon)."]}